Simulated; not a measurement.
{"formula": "K10Se4S", "space_group": "I4/m", "property": "orbital make-up of the electronic states", "method": {"name": "r²SCAN+rVV10, with Löwdin's projections of the states", "program": "our DFT code", "known_error": "In our tests on 61 crystals, our DFT code and VASP agreed within 0.05 eV on a centre and 1 point on a share nine times in ten, but another choice of orbitals often changes a share by 10 to 60% of itself, and typically moves a centre by 0.1 eV, or by 0.3 for an early metal's d and 0.7 for a metal's p."}, "notes": ["Our DFT code projects the states on free atoms' orbitals, made orthogonal by Löwdin's method, and our own script averages over energy, so counts and shares are approximate.", "A shell's centre is the mean energy of the middle 80% of its filled states, over all its element's atoms, and its marks are the means around their 10% and 90% points. Its count includes its share of the bonds, so a formally empty shell has one too.", "Energies are from the valence-band top, and states are counted down to −17 eV. A shell may have gaps between its marks, so its centre is a mean and needn't be a level. Weight in a distant band can pull a mark far out, and the centre too.", "The shares of the highest filled and the lowest empty state are means over any states that are degenerate with them. Those within 0.3 eV can differ, since a flatter band nearby can outweigh that state.", "These states are calculated without spin–orbit coupling, which would split Se 4p.", "The remaining notes are on the crystal's structure and ground state.", "The gap in r²SCAN+rVV10 is typically 20 to 30% too narrow, by our tests."], "caution": "Some of these results are doubtful; see the notes after them.", "structure": {"cell": {"a": 11.974, "c": 7.575}, "sites": [["K", "4d", 0, 0.5, 0.25], ["K", "16i", 0.0985, 0.1965, 0.2453], ["Se", "8h", 0.2012, 0.3997, 0], ["S", "2a", 0, 0, 0]], "relaxed_in": "r²SCAN+rVV10", "starting_structure": "a calculated one from the Alexandria database"}, "values": {"filled_shells": {"K 3p": {"electrons_per_atom": 6.0, "centre_eV": -13.14, "lower_mark_eV": -13.3, "upper_mark_eV": -13.0}, "Se 4p": {"electrons_per_atom": 5.4, "centre_eV": -0.21, "lower_mark_eV": -0.6, "upper_mark_eV": 0.0}, "S 3p": {"electrons_per_atom": 5.4, "centre_eV": -0.26, "lower_mark_eV": -0.6, "upper_mark_eV": 0.0}}, "shares_within_0.3_eV_of_the_valence_band_top_percent": {"Se 4p": 76, "S 3p": 18, "the rest": 5}, "shares_within_0.3_eV_of_the_conduction_band_bottom_percent": {"Se 4p": 3, "S 3p": 1, "the rest": 96}, "shares_of_the_highest_filled_state_percent": {"Se 4p": 86, "S 3p": 10, "the rest": 3}, "shares_of_the_lowest_empty_state_percent": {"the rest": 100}}, "ground_state": {"method": "r²SCAN+rVV10", "program": "our DFT code", "energy_above_hull_meV_per_atom": 1, "magnetic_order": "none"}, "notes_on_the_results": {"notes": ["The highest energy at which K 3p holds most of the states is −12.91 eV, and the next band begins 2.55 eV above that.", "The rest of the states lies in shells that aren't named, such as most elements' outer s, or in no orbital, as between the atoms. At the conduction-band bottom it is so large that the named shells are a poor description. Most metals' empty p shells aren't projected on, so their neighbours' counts and shares take in part of that weight."]}, "run_times": {"this_property": ["Our DFT code, r²SCAN+rVV10 single point with density of states (15 atoms, 4×4×4 k-mesh, 9×9×9 k-mesh for the density of states): 22 s on 16 vCPUs (AMD EPYC)."]}}